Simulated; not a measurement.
{"formula": "C10H16Br2N2Ni", "space_group": "P-1", "property": "band gap", "method": {"name": "HSE06, without phonons or spin–orbit coupling", "program": "dft", "known_error": "In our tests on 44 magnetic insulators of 3d metals, HSE06 missed the measured gap, mostly an edge of absorption, by 0.7 eV on average, and was usually too wide."}, "notes": ["Excitations within a partly filled d shell can absorb light far below this gap.", "Coordinates of k are in the reciprocal axes of the conventional cell.", "The remaining notes are on the crystal's structure and ground state.", "r²SCAN+rVV10 can choose the wrong magnetic order, or give one to a crystal that really has none."], "values": {"band_gap_eV": 3.84, "gap_type": "direct", "valence_top_at": "zone-boundary point k = (0.5, 0.5, 0)", "conduction_bottom_at": "zone-boundary point k = (0.5, 0.5, 0)", "least_direct_gap_eV": 3.84}, "structure": {"cell": {"a": 7.84, "b": 8.446, "c": 10.318, "alpha": 75.7, "beta": 90.07, "gamma": 71.97}, "sites": [["N", "2i", 0.1995, 0.0401, 0.1901], ["N", "2i", 0.1953, 0.7009, 0.3822], ["H", "2i", -0.0063, 0.5385, 0.8152], ["H", "2i", 0.0477, 0.6473, 0.9278], ["H", "2i", 0.0729, 0.7162, 0.7547], ["H", "2i", 0.0536, 0.6692, 0.5488], ["H", "2i", 0.1321, 0.0537, 0.1007], ["H", "2i", 0.2108, 0.3518, 0.6308], ["H", "2i", 0.2631, 0.2005, 0.2923], ["H", "2i", 0.2726, 0.2846, -0.0127], ["H", "2i", 0.2596, 0.7663, 0.1027], ["H", "2i", 0.3038, 0.4172, 0.088], ["H", "2i", 0.4614, 0.21, 0.108], ["H", "2i", 0.4573, 0.9003, 0.2852], ["H", "2i", 0.4498, 0.9596, 0.1091], ["H", "2i", 0.4518, 0.2147, 0.4954], ["H", "2i", 0.4905, 0.6678, 0.1519], ["H", "2i", 0.4757, 0.6026, 0.7092], ["Ni", "2i", 0.0476, 0.9481, 0.3308], ["C", "2i", 0.0114, 0.3351, 0.1729], ["C", "2i", 0.1589, 0.6023, 0.4952], ["C", "2i", 0.2046, 0.2146, 0.1923], ["C", "2i", 0.2465, 0.4273, 0.54], ["C", "2i", 0.3185, 0.2844, 0.0875], ["C", "2i", 0.3242, 0.6292, 0.309], ["C", "2i", 0.3638, 0.7406, 0.1834], ["C", "2i", 0.3784, 0.9133, 0.1935], ["C", "2i", 0.3794, 0.3515, 0.4649], ["C", "2i", 0.4189, 0.4533, 0.3496], ["Br", "2i", 0.1479, 0.0821, 0.8461], ["Br", "2i", 0.2115, -0.002, 0.5283]], "relaxed_in": "r²SCAN+rVV10", "starting_structure": "a measured one from the Crystallography Open Database"}, "ground_state": {"method": "r²SCAN+rVV10", "program": "dft", "energy_above_hull_meV_per_atom": 133, "band_gap_eV": 2.11, "magnetic_order": "antiferromagnetic"}, "notes_on_the_results": {"notes": ["The remaining notes are on the crystal's structure and ground state.", "Its volume ends 6% smaller than in the measured structure from which it began. The calculation leaves out thermal and zero-point expansion."]}, "run_times": {"this_property": ["HSE06 single point with band energies (62 atoms, 18 k-points, bands at 6 k-points, spin-polarised): 2.0 min on 32 vCPUs (Intel Xeon)."]}}